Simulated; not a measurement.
{"formula": "NpPuO5", "space_group": "C2/c", "property": "relaxed structure and formation energy", "method": {"name": "r²SCAN", "program": "dft", "known_error": "On compounds of Pa to Cm in our tests, with or without rVV10, it missed over 50 measured formation enthalpies by 0.07 to 0.08 eV per atom and 147 volumes by 2.2% on average."}, "notes": ["A learned potential took the relaxation's first steps, and DFT finished it. No distortion of lower symmetry was looked for, except any that an order of spins or orbitals brings, so the crystal may be unstable against one.", "The values with spin–orbit coupling rest on a further run, with no atom moved and the spins started along c. All the others leave it out. With Pa to Cm we haven't tested the coupling's effect on the formation energy against measurement, and it can differ much between functionals and between programs.", "The hull is built from a list of measured and predicted phases of these elements, in the same method. Most of those were relaxed by a learned potential and then loosely by DFT, which in a few left the potential's cell as it was.", "In our tests the cohesive energies of Th to Cm missed by up to 1 eV per atom.", "The density takes Pu's mass number as 244.", "A label such as O1 counts that element's sites, in the structure's order.", "Our list of phases has no other structure of this formula, so none was compared.", "A partly filled 5f shell has several states in r²SCAN, and a calculation can end in one that is up to 0.1 eV per atom above the lowest, with another gap and another ranking of the magnetic orders.", "The moments on neptunium and plutonium are the spins alone, without the orbital moment, which opposes the spin and is usually as large or larger. The real moments on neptunium and plutonium, and their order, may be quite different, or they may vanish.", "Neptunium and plutonium have no stable isotopes, so this crystal is radioactive.", "r²SCAN can choose the wrong magnetic order, or give one to a crystal that really has none."], "structure": {"cell": {"a": 9.276, "b": 6.591, "c": 8.133, "beta": 115.67}, "sites": [["Np", "4e", 0, 0.4588, 0.25], ["Pu", "4a", 0, 0, 0], ["O", "4e", 0, 0.0995, 0.25], ["O", "8f", 0.0123, 0.2947, 0.9691], ["O", "8f", 0.2228, 0.4643, 0.3533]], "relaxed_in": "r²SCAN", "before_relaxation": {"source": "a calculated one from the Alexandria database", "space_group": "C2/c", "cell": {"a": 9.267, "b": 6.702, "c": 7.933, "beta": 115.05}, "sites": [["Np", "4e", 0, 0.4651, 0.25], ["Pu", "4a", 0, 0, 0], ["O", "4e", 0, 0.1097, 0.25], ["O", "8f", 0.0076, 0.3032, 0.9597], ["O", "8f", 0.2249, 0.4683, 0.3586]]}}, "values": {"formation_energy_eV_per_atom": -3.169, "energy_above_hull_meV_per_atom": 63, "cohesive_energy_eV_per_atom": 6.28, "band_gap_eV": 0.67, "gap_is_direct": false, "least_direct_gap_eV": 0.7, "density_g_per_cm3": 8.32, "volume_Å3_per_atom": 16.0, "magnetic_order": "ferromagnetic", "kind_of_order_is_decided_in_this_method": true, "net_moment_μB_per_formula_unit": 5.0, "formation_energy_with_spin_orbit_eV_per_atom": -3.217, "band_gap_with_spin_orbit_eV": 0.64, "dimensions_of_bonding": 3, "is_polar": false, "nearest_neighbours_Å": {"Np–O": 1.86, "Pu–O": 1.97}, "neighbours": {"Np": "7 O (2 at 1.86 and 5 at 2.37 to 2.57 Å, the nearest two 178° apart) [distorted NpO₇ pentagonal bipyramid]", "Pu": "6 O (2 at 1.97, 2 at 2.14 and 2 at 2.33 Å) [PuO₆ octahedron, uneven bonds, angles 81 to 99°]", "O1": "2 Pu at 2.14 Å (144° apart) and 1 Np at 2.37 Å", "O2": "1 Pu at 1.97 Å and 2 Np at 2.38 and 2.57 Å", "O3": "1 Np at 1.86 Å and 1 Pu at 2.33 Å"}, "shortest_distances_of_other_pairs_Å": {"Np–Pu": 3.64}, "lowest_mixture_of_other_formulas": [{"formula": "NpO3", "space_group": "I4/mcm", "share_of_atoms": 0.571, "formation_energy_eV_per_atom": -2.971, "structure_is_by_analogy": true}, {"formula": "PuO2", "space_group": "Fm-3m", "share_of_atoms": 0.429, "formation_energy_eV_per_atom": -3.581, "structure_is_from": "the Materials Project"}], "energy_above_that_mixture_meV_per_atom": 63}, "notes_on_the_results": {"notes": ["Through its 7 O, Np shares edges with 2 Np and 2 Pu, and corners with 4 Pu. Through its 6 O, Pu shares edges with 2 Np, and corners with 4 Np and 2 Pu (Pu–O–Pu 144°).", "The formation energy is relative to α-Np, distorted δ-Pu (not its usual form, antiferromagnetic in r²SCAN, unlike the real metal) and O₂ molecules.", "The band gap is indirect, from Γ to a point near k = (0.61, 0, −0.06). Both edges of the gap belong to the majority spin. The least direct gap within one spin lies at Γ. r²SCAN puts the filled 5f levels of neptunium and plutonium too high and the empty ones too low, so the real gap may be much wider than r²SCAN's, as it was by 1.5 to 2 eV in our tests of three dioxides. Here k is in the reciprocal axes of the conventional cell.", "Spin–orbit coupling changes the gap by at most a third, and on average narrows the direct gaps by under a third of the least one, so the bands are taken not to be inverted by it."]}, "run_times": {"relaxation_and_ground_state": ["The learned potential PET-OMat, first guess at the structure, which DFT may not use (14 atoms): 6 s on 4 vCPUs (AMD EPYC).", "r²SCAN single point, 2 runs (14 atoms): 88 s (48 k-points, spin-polarised) and 2.7 min (98 k-points, light settings) on 4 vCPUs (Intel Xeon).", "r²SCAN single point, 29 runs (spin-polarised): from 23 s (14 atoms, 98 k-points, light settings) to 8.3 min (28 atoms, 60 k-points, light settings) on 16 vCPUs, summing to 65 min.", "r²SCAN single point, 2 runs (56 atoms, 32 k-points, spin-polarised, light settings): 13 to 28 min each on 32 vCPUs (Intel Xeon).", "r²SCAN relaxation, 2 runs (spin-polarised): 4.0 min (28 atoms, 96 k-points, 5 steps) and 4.0 min (14 atoms, 98 k-points, 9 steps) on 16 vCPUs (Intel Xeon).", "r²SCAN single point with band energies, 3 runs (14 atoms, spin-polarised): from 34 s (192 k-points, bands at 16 k-points) to 2.0 min (192 k-points, bands at 162 k-points) on 16 vCPUs, summing to 3.4 min.", "r²SCAN+SOC single point with band energies, 2 runs (14 atoms, 63 k-points): 2.1 min (bands at 14 k-points) and 15 min (with a search for the band edges over many further k-points) on 16 vCPUs.", "Together these used 48 vCPU-hours."]}}